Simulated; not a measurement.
{"formula": "Ag3PS4", "space_group": "P-43n", "property": "barrier to an ion's migration", "of": {"ion": "Ag", "charge": 1, "mechanism": "vacancy", "path": "the easiest"}, "method": {"name": "r²SCAN in a supercell, on paths from nudged elastic bands in the learned potential PET-MAD", "program": "The DFT code, with UPET 0.3.1 and ASE 3.30 for the paths", "known_error": "For vacancies of singly charged cations in eleven crystals in our tests, plain r²SCAN missed measured barriers by 0.1 eV on average, and at worst by 0.3 eV."}, "notes": ["The barrier is the least energy, above the lowest form of one isolated vacancy, at which the hops that were found join into an endless path. The energy to make the vacancy, its binding to other defects, and zero-point motion are left out.", "The supercell has 64 atoms and repeats every 12.0 Å, with the crystal's lattice held. The vacancy is made by removing Ag⁺, against a uniform background charge, so no polaron goes with it.", "The potential's own figures and the size corrections come from structures that the learned potential PET-MAD relaxed and DFT didn't. The potential was trained on r²SCAN, and has no notion of charge.", "Each energy has its own size correction, for the strain between the defect and its periodic copies, which the potential finds in a cell of 256 atoms.", "The search follows a limited number of forms and hops, and can miss a lower path.", "Fixed settings of the search for hops, unless a run says otherwise: BFGS relaxes the defect's forms to 0.015 eV/Å or for 150 steps, whichever comes first. Each hop is first relaxed halfway along, in up to 5 of the roomiest ways past the atoms in between. Only hops that may bear on a barrier, and a few more, get a band, by one of those ways. Another way gets one only if its middle lies below that band's top, so a lower way can be missed. A band starts with 5 to 9 images between its ends, and has springs of 1 eV/Å² and the improved tangent. FIRE moves it to 0.3 eV/Å or for 25 steps, and then, with its top image climbing and looser limits for the others, to 0.04 eV/Å or for 80 steps. A band that passes a resting place is split there. A top image that hasn't settled is then moved on its own, by BFGS. A hop is given up if its ends relax to other places, if over 0.12 eV/Å is left on its top image, or if an atom jumps over 2.2 Å between images. In a larger cell BFGS relaxes each form and saddle to 0.01 eV/Å or for 110 steps, with a saddle kept from moving along its unstable mode, or along its band if none is found. It counts as lost there if its fastest atom's distance to one of its 4 nearest neighbours changes by over 0.3 Å. Any band still running 120 minutes into the search is stopped, and so is any relaxation at 180 minutes.", "Fixed settings of the denser bands in PET-MAD: up to 12 hops that still have no saddle, and may decide the easiest path or the barrier that was asked for, get such bands from two starts, and keep the lower. Those have 7 to 35 images between their ends, whatever number the run has set, and springs of 5 eV/Å². FIRE moves them whole for up to 250 steps, and only then do their top images climb, by BFGS. They are given up 220 minutes into the search, and in this potential the search's other two limits on time are 180 minutes longer than usual.", "Fixed settings of DFT's correction of a hop: it takes up to 10 quasi-Newton steps, which start from the potential's force constants and move no atom over 0.2 Å. They end once the next is predicted to change the energy by under 0.02 eV, or 0.06 after the last that is allowed, and that change is added. A saddle whose first forces reach 0.15 eV/Å (rms) is also tested by a step off it, if any step is left.", "The remaining notes are on the crystal's structure and ground state.", "r²SCAN puts Cu's and Ag's filled d levels too high, so such a compound's gap is typically 0.6 to 1.1 eV too narrow, and can close."], "caution": "Some of these results are doubtful; see the notes after them.", "structure": {"cell": {"a": 6.926}, "sites": [["Ag", "6c", 0.25, 0.5, 0], ["P", "2a", 0, 0, 0], ["S", "8e", 0.1718, 0.1718, 0.1718]], "relaxed_in": "r²SCAN", "starting_structure": "a calculated one from the Open Quantum Materials Database"}, "values": {"barrier_eV": 0.16, "path_crosses_the_crystal": "along ⟨100⟩, or along a like direction in a separate row", "hops_calculated_in_DFT": [{"between": "two Ag sites", "length_Å": 3.46, "direction": "along ⟨100⟩", "saddle_above_the_lowest_form_eV": 0.16}], "neighbours_of_the_moving_ion": {"at_the_limiting_saddle": "4 S at 2.71 to 2.77 Å, 2 more S at 3.35 Å and 2 P at 3.44 Å", "nearest_other_atom_there": "S at 3.45 Å", "nearest_S_there_had_they_not_moved": "2.79 to 2.87 Å", "nearest_S_when_it_is_on_its_lattice_site": "4 at 2.62 Å"}, "size_correction_in_the_barrier_eV": 0.0, "by_the_learned_potential_alone": {"barrier_eV": 0.15, "energies_along_the_limiting_hop_without_size_correction_eV": [0.01, 0.06, 0.13, 0.15, 0.13, 0.06, 0.01], "limiting_hop_bows_by_Å": 0.0}}, "ground_state": {"method": "r²SCAN", "program": "dft", "energy_above_hull_meV_per_atom": 27, "magnetic_order": "none"}, "notes_on_the_results": {"notes": ["In PET-MAD the perfect supercell is slightly unstable: relaxed from small random shifts, its atoms end up to 0.19 Å from their sites, and its energy falls by 0.8 meV per atom, or 0.05 eV in all. The hops are those of the distorted supercell, with one of each kind standing for the rest.", "On the potential's vacancy and saddle, r²SCAN found forces of 0.05 eV/Å (rms). Relaxing them in r²SCAN moved atoms by up to 0.08 Å. That took 1 step for the vacancy and 1 step for the saddle.", "Of 2 candidate hops, the potential has a finished band for each. With no correction for the cell's size, it has the limiting hop's top at 0.15 eV. The lowest hop that this calculation left to the potential is one of 4.24 Å along ⟨211⟩, with its top at 0.23 eV.", "Joining hops into one network in all three directions takes 0.25 eV, by a calculation that rests partly on structures which only the potential relaxed.", "In the supercell the potential has 0.15 eV for the saddle that limits its own easiest path, and on the same structures, with no atom moved, a second potential, PET-OMat, has 0.21 eV.", "The remaining notes are on the crystal's structure and ground state.", "The crystal lies 27 meV per atom above another structure of this formula, a measured one (COD 1510028) in space group Pmn2_1."]}, "run_times": {"this_property": ["The learned potential PET-MAD, relaxations and nudged elastic bands for a vacancy's hops, then single points of the smaller cell in PET-OMat (63 atoms, at least 2 paths, minima and saddles relaxed again with 255 atoms): 2.7 min on 16 vCPUs (AMD EPYC).", "The learned potential PET-MAD, finite-difference Hessian to precondition DFT's steps, 2 runs (63 atoms): 58 s each on 4 vCPUs (AMD EPYC).", "r²SCAN single point, 4 runs (63 atoms, 1 k-point, charged cell): 20 to 24 s each on 4 vCPUs (AMD EPYC), summing to 89 s.", "Together these used 57 vCPU-minutes."]}}